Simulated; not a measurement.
{"formula": "VF3·3H2O", "space_group": "R3m", "property": "altermagnetism and spin splitting", "method": {"name": "r²SCAN+U+rVV10 (U = 1 eV on V)", "program": "dft", "known_error": "Its classing of a given order agreed with a second analysis for all 137 antiferromagnets in our tests, so it is as sure as the calculated order and structure."}, "notes": ["These values belong to the calculated collinear order, which may well not be the real one, and another order would have others.", "In the calculated order, spins are opposed in all of the V–V pairs at 4.91 Å and in none at 6.61 Å. The real crystal's pattern can be another.", "The remaining notes are on the crystal's structure and ground state.", "In our tests on oxides, the gap in r²SCAN with a U missed measured ones by 0.5 eV on average, and was about as often too wide as too narrow.", "r²SCAN+U+rVV10 can choose the wrong magnetic order, or give one to a crystal that really has none."], "caution": "The crystal's structure or ground state is in some doubt; see the notes after the results.", "values": {"is_altermagnet": false, "largest_spin_moment_within_a_sphere_μB": 1.53}, "structure": {"cell": {"a": 7.259, "c": 7.666}, "sites": [["V", "3a", 0, 0, 0], ["O", "9b", 0.1308, 0.8692, 0.1509], ["H", "18c", 0.0618, 0.3476, 0.1691], ["F", "9b", 0.2053, 0.7947, 0.5272]], "relaxed_in": "r²SCAN+U+rVV10 (U = 1 eV on V)", "starting_structure": "a calculated one from the Materials Project"}, "ground_state": {"method": "r²SCAN+U+rVV10", "program": "dft", "energy_above_hull_meV_per_atom": 0, "magnetic_order": "antiferromagnetic", "kind_of_order_is_decided_in_this_method": false}, "notes_on_the_results": {"notes": ["It isn't an altermagnet, since a translation takes one spin's atoms to the other's, which makes the two spins' bands the same at every k-point. None of the orders that were searched is one.", "The remaining notes are on the crystal's structure and ground state.", "The magnetic order is undecided, since the lowest states are too close to rank with confidence.", "The gap depends on the order: in r²SCAN+U+rVV10 and on the same k-points, another state, with a net moment of 2.0 μB per formula unit, has a gap that is 0.16 eV narrower."]}}